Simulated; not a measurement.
{"property": "capture of carriers at a defect's level", "host": "wurtzite AlN", "formula": "AlN", "space_group": "P6_3mc", "defect": "Mo on a site of Al", "symbol": "Mo_Al", "level": "(0/-1)", "series": ["Capture at the levels of Mo_Al in wurtzite AlN", "Capture at the (0/-1) level of Mo_Al in wurtzite AlN, alone and with a neighbouring defect", "Capture at the (0/-1) level of defects on a site of Al in wurtzite AlN", "Capture at the (0/-1) level of Mo on a cation's site, in several hosts"], "method": "Every value is calculated by DFT, and not measured, in our plane-wave PAW DFT code. Each is under its method's name: the screened hybrid HSE06; DD-r²SCAN, which is r²SCAN with a share of 1/ε∞ = 0.236 of unscreened exact exchange; the middle-range hybrid HISS; or plain r²SCAN, whose gap is too narrow. The cell has 160 sites, on r²SCAN's lattice, with one mean-value k-point and smooth cutoffs centred on 480 eV (HSE06 and HISS) and 510 eV (DD-r²SCAN and r²SCAN). Each charge's start came from a search of many sites, shapes and spins in r²SCAN and HSE06. HSE06 relaxed those starts. To find two states that a downhill path joins, one charge's structure is then given the other charge and relaxed. Each method relaxed both states at those spins, and followed each along the line through the minima, with closed shells kept unpolarised. Lower electronic states were searched for at both minima's structures, and not at the other points. The points take a looser SCF tolerance than the default, which moved a test's energy by under 0.2 meV. Where the carrier leaves its orbital on the defect, the difference of the two curves is extended as a straight line. Levels have Kumagai and Oba's correction (Phys. Rev. B 89, 195205), and count from that method's own band edges. The ions beyond the cell are added, as a second vibration that a point charge displaces, to the relaxation energies, Huang–Rhys factors, light, barriers and cross-sections. Cross-sections follow Alkauskas, Yan and Van de Walle (Phys. Rev. B 90, 075202), on each method's anharmonic curves. All take HSE06's electron–phonon coupling with the bands within 26 meV of the edge, uncorrected for the cell's charge, and a point charge's Sommerfeld factor at HSE06's harmonic mean mass. That analysis is by our own code. There is no spin–orbit coupling, dispersion term, vibrational entropy or narrowing of the gap by vibrations.", "lab_check": {"result": "This kind missed most of the marks that were set before it was compared with measurements. Only its levels passed. The figures are HSE06's, mostly for Si, Ge and GaN, and no gate oxide or silicon nitride was checked.", "levels": "Passed in HSE06 and DD-r²SCAN, and missed in the other two. 55 of 57 were found, and missed by 0.13 eV on average (10% of the gap), and by up to 0.67. DD-r²SCAN's missed by 0.13, HISS's by 0.18 and r²SCAN's by 0.28. Differences within a host missed by 0.14 eV, which is 90% of their mean size, though those over 0.2 eV had the right sign in 93% of pairs. The only three in oxides (Ga₂O₃ and ZnO) were all about 0.4 eV too shallow (34 to 71% of their depth). HSE06's gaps of GaN and AlN are 8% too narrow, and the other hybrids' 5 to 16% too wide. Oxides' gaps may be further off.", "relaxation_energies": "Missed. 20 were too large by 0.17 eV on average (53% of the measured mean), as an offset and not a factor, and the other hybrids' were larger still. In GaN about 0.07 eV of that comes from how the measured ones are defined. Changes within a host were good to 28%, and those over 0.1 eV had the right sign in 96% of pairs. Ten phonon energies were 37% too low, largely as they leave out the ions beyond the cell.", "light": "Missed. All 16 energies were too low, by 0.45 eV on average (17%; DD-r²SCAN's missed by 12% and HISS's by 11%) and by up to 1.3 in ZnO, though changes over 0.2 eV within a host all had the right sign. Ten widths in GaN were within 11% on average, but their order was unreliable.", "cross_sections": "Missed badly. 30 of 44 got a value. The 16 that release under three times their relaxation energy were off by a median factor of 10, and by up to 10⁵. The other 14 were off by a median factor of about 6,000, and by up to 10¹⁰ or more, nearly all too low, as were all 7 at attractive centres.", "barriers": "Missed. The cross-sections' own had a value for only 11, which missed by 0.02 eV on average, or as much as their size. Of the 16 classical barriers on the curves, 8 were under 0.1 eV, and the rest were 0.12 to 2.3 eV. So a high barrier or a small cross-section here doesn't show that the real capture is slow."}, "known_error": "A random sample, of 69 levels of 25 defects, was repeated in HSE06 in a cell about twice as large, at one k-point. In gaps over 2 eV the levels moved by 0.3% of the gap on average, the relaxation energies by 1.5% of their mean and the barriers by 5% of theirs. In narrower gaps those were 1.3%, 7% and 27%, the last mostly in a few cases. Cross-sections typically moved under twofold, but at worst by over 10⁵ (in Ge). By the later, fuller set of those repeats, about one in nine distances between the minima, and one in seven Huang–Rhys factors, moved by 10% or more. Searching 26 crossings in all coordinates changed their barriers by about 20% of their mean, and lowered 5 by over 0.1 eV. In a small cell, VASP's HSE06 repeated 172 sums of the two relaxation energies to 0.3% of their mean in the wider gaps, and to 0.5% in the narrower. In one more it ended in another electronic state, and was 55% higher. A barrier that rests on an extended curve is rough. Searching 47 defects again, with three times the random moves, found a state that was over 0.1 eV lower at 5 of their 154 stable charges (3%), all in oxides.", "definitions": "Q is the mass-weighted distance along the straight line from the higher charge's minimum (x = 0) to the lower's (x = 1). A charge's relaxation energy is its energy at the other's structure above its own minimum. Its phonon energy is from the cell's curvature along Q about that minimum, and its Huang–Rhys factor counts the phonons in its relaxation. A barrier on the curves is the least classical energy at which the two states meet, with the carrier at its band's edge. Tunnelling or a crossing off the line can make a real activation energy far lower, and a repulsive centre's field adds to it. Marcus's is (released − λ)²/4λ, for the mean relaxation energy λ, where the two are within twofold. A capture is inverted if it releases more than the final charge's relaxation energy. Light's energies are vertical ones, between the level and that band's edge. They're given where they lie in the gap and both charges keep the carrier on the defect, and don't show that it glows. A width is at half height, for a Gaussian. It takes one vibration along the line for all those in the cell, and so is narrower than they would give wherever soft and stiff ones both take part. A cross-section is for direct capture by many phonons alone, into one final structure, and is the coefficient over √(3kT/m), with the density-of-states mass. It leaves out capture through excited or hydrogen-like states, other vibrations, Auger capture and light, so a real one can be far larger. The carrier is taken to be in its band, though many oxides trap holes by themselves. A host's atom between the sites, with an empty site beside it, has sometimes just swung aside by about 1 Å, with its bonds whole. A small v is a vacancy.", "notes_with_values_in_HSE06_unless_they_name_another_method": ["Some of these results are doubtful; see the notes after them."], "band_gap_eV": {"HSE06": 5.59, "DD-r²SCAN": 6.65, "HISS": 6.62, "r²SCAN": 4.91}, "level_above_valence_band_eV": {"HSE06": 4.29, "DD-r²SCAN": 4.78, "HISS": 4.75, "r²SCAN": 3.8}, "distance_between_the_minima_u½Å": {"HSE06": 1.5, "DD-r²SCAN": 1.65, "HISS": 1.55, "r²SCAN": 2.46}, "longest_move_of_an_atom_Å": {"HSE06": 0.12, "DD-r²SCAN": 0.14, "HISS": 0.12, "r²SCAN": 0.22}, "part_of_each_relaxation_energy_from_ions_beyond_the_cell_eV": 0.2, "states": [{"charge": 0, "net_spin_μB": 3, "structure_in_HSE06": "One Mo lies on a 4-fold site of Al, with 4 N at 2.05 to 2.09 Å.", "relaxation_energy_eV": {"HSE06": 0.72, "DD-r²SCAN": 0.76, "HISS": 0.79, "r²SCAN": 0.74}, "phonon_energy_meV": {"HSE06": 45, "DD-r²SCAN": 46, "HISS": 47, "r²SCAN": 30}, "Huang_Rhys_factor": {"HSE06": 13.0, "DD-r²SCAN": 14.0, "HISS": 14.0, "r²SCAN": 20.0}}, {"charge": -1, "net_spin_μB": 4, "structure_in_HSE06": "One Mo lies on a 4-fold site of Al, with 4 N at 2.11 to 2.20 Å.", "relaxation_energy_eV": {"HSE06": 0.71, "DD-r²SCAN": 0.76, "HISS": 0.77, "r²SCAN": 0.68}, "phonon_energy_meV": {"HSE06": 44, "DD-r²SCAN": 42, "HISS": 45, "r²SCAN": 31}, "Huang_Rhys_factor": {"HSE06": 13.0, "DD-r²SCAN": 15.0, "HISS": 15.0, "r²SCAN": 17.0}}], "electron_capture": {"reaction": "Mo_Al(0) + e⁻ → Mo_Al(-1)", "centre": "neutral", "energy_released_eV": {"HSE06": 1.3, "DD-r²SCAN": 1.87, "HISS": 1.87, "r²SCAN": 1.11}, "Marcus's_barrier_eV": {"HSE06": 0.12, "DD-r²SCAN": 0.41, "HISS": 0.37, "r²SCAN": 0.06}, "emitted_light_eV": {"HSE06": 0.59, "DD-r²SCAN": 1.12, "HISS": 1.09, "r²SCAN": 0.43}, "its_width_at_0_K_eV": {"DD-r²SCAN": 0.49, "HISS": 0.51}, "absorbed_light_that_frees_the_carrier_eV": {"HSE06": 2.02, "DD-r²SCAN": 2.63, "HISS": 2.66, "r²SCAN": 1.85}, "direct_multiphonon_cross_section_at_300_K_cm²": {"HSE06": 1.7e-16, "DD-r²SCAN": 5.6e-19, "HISS": 1.3e-18, "r²SCAN": 9.3e-16}, "its_range_among_the_hybrids_in_decades": 2.5, "in_HSE06": {"coupling_eV_per_u½Å": 0.027, "coupling_taken_at": "Mo_Al(-1)", "Sommerfeld_factor_at_300_K": 1.0, "coefficient_at_300_K_cm³_per_s": 3.7e-09, "cross_section_cm²": {"150 K": 1.8e-16, "450 K": 2.1e-16}, "its_activation_energy_near_300_K_eV": 0.01}}, "hole_capture": {"reaction": "Mo_Al(-1) + h⁺ → Mo_Al(0)", "centre": "attractive", "energy_released_eV": {"HSE06": 4.29, "DD-r²SCAN": 4.78, "HISS": 4.75, "r²SCAN": 3.8}, "barrier_rests_on_an_extended_curve_in": "HSE06, DD-r²SCAN and r²SCAN", "barrier_on_the_curves_eV": {"HSE06": "over 2.5", "DD-r²SCAN": "over 2.5", "HISS": "over 2.5", "r²SCAN": "over 2.5"}, "Marcus's_barrier_eV": {"HSE06": "over 2.5", "DD-r²SCAN": "over 2.5", "HISS": "over 2.5", "r²SCAN": "over 2.5"}, "emitted_light_eV": {"HSE06": 3.57, "DD-r²SCAN": 4.01, "HISS": 3.96, "r²SCAN": 3.06}, "its_width_at_0_K_eV": {"HSE06": 0.49, "HISS": 0.51}, "absorbed_light_that_frees_the_carrier_eV": {"HSE06": 5.0, "DD-r²SCAN": 5.53, "HISS": 5.53, "r²SCAN": 4.48}, "doubts_on_the_cross_section": "In HSE06 the capture releases over three times its relaxation energy, where one vibration gives far too little, and other routes usually take over. The coupling along the line is very weak, as it is where symmetry forbids it, so other vibrations, or a band just past the edge, may carry the capture. An attractive centre often captures much faster through its hydrogen-like states.", "direct_multiphonon_cross_section_at_300_K_cm²": {"HSE06": "under 1e-24", "DD-r²SCAN": "under 1e-24", "HISS": "under 1e-24", "r²SCAN": "under 1e-24"}, "in_HSE06": {"coupling_eV_per_u½Å": 0.0007, "coupling_taken_at": "Mo_Al(0)", "Sommerfeld_factor_at_300_K": 16.0}}, "agreement_between_methods": {"the_level_lies": {"in the gap's upper half": "HSE06, DD-r²SCAN, HISS and r²SCAN"}, "the_lower_barrier_on_the_curves_is": {"the electron's": "HSE06, DD-r²SCAN, HISS and r²SCAN"}, "the_electron's_capture_is": {"inverted": "HSE06, DD-r²SCAN, HISS and r²SCAN"}, "the_hole's_capture_is": {"inverted": "HSE06, DD-r²SCAN, HISS and r²SCAN"}, "range_of_λ_among_the_hybrids_as_percent_of_its_mean": 9}, "atoms_in_HSE06": {"orbital_that_takes_the_carrier": "By Löwdin's projections at x = 0.5 and one k-point, which can make like atoms differ, it has 56% on Mo1 (mostly d), 8% on N1 (mostly p), 6% on N2 (mostly p) and 5% on N3 (mostly p), and 1% on the half of the atoms that is furthest from the defect.", "bonds_and_near_distances_that_change_most_Å_from_0_to_-1": ["N3–Mo1 2.062 → 2.196", "N1–Mo1 2.048 → 2.124", "N2–Mo1 2.055 → 2.114", "N2–Al3 1.865 → 1.820", "N3–Al2 1.872 → 1.829", "Al1–N3 1.881 → 1.840"], "columns": "atom | place at x = 0, in Å from the defect's middle | move to x = 1, in Å | moments at x = 0 and 1, in μB | Bader charges likewise", "nearest_atoms": ["Mo1 | 0.00 0.00 0.00 | 0.07 0.03 0.08 | 2.15 2.75 | 1.58 1.20", "N1 | 1.70 -1.02 -0.51 | 0.07 -0.07 -0.03 | 0.10 0.12 | -2.24 -2.34", "N2 | 0.02 2.00 -0.49 | -0.04 0.06 -0.05 | 0.09 0.12 | -2.27 -2.34", "N3 | -1.71 -1.05 -0.49 | -0.04 0.01 -0.03 | 0.10 0.12 | -2.27 -2.36", "N4 | -0.01 -0.01 2.09 | 0.02 -0.01 0.10 | 0.08 0.10 | -2.25 -2.30", "Al1 | -1.60 -0.96 -2.37 | 0.01 0.01 0.01 | 0.02 0.03 | 2.48 2.48", "Al2 | -3.15 -0.04 0.15 | 0.04 0.01 -0.01 | 0.02 0.05 | 2.48 2.48", "Al3 | -1.57 2.73 0.15 | -0.01 -0.03 0.00 | 0.02 0.06 | 2.48 2.48"]}, "curves_in_HSE06": {"columns": "x | Q in u½Å | the cell's energy in eV above its own minimum, of Mo_Al(0) | of Mo_Al(-1). Brackets mark a point that the curve leaves out, as one charge's electrons are changing their state there or before it, and a dash one that wasn't obtained.", "points": ["-2.13 | -3.21 | 2.614 | (4.620)", "-1.57 | -2.37 | 1.404 | (3.239)", "-1.03 | -1.55 | 0.602 | 2.050", "-0.51 | -0.76 | 0.144 | 1.140", "0.00 | 0.00 | 0.000 | 0.507", "0.25 | 0.38 | 0.034 | 0.287", "0.50 | 0.75 | 0.135 | 0.128", "0.75 | 1.13 | 0.298 | 0.032", "1.00 | 1.50 | 0.519 | 0.000", "1.52 | 2.29 | 1.162 | 0.141", "2.08 | 3.12 | 2.124 | 0.599", "2.65 | 3.98 | 3.406 | 1.396", "3.26 | 4.90 | (5.075) | 2.592"]}, "host_crystal": {"primitive_cell_Å": ["3.1071 0.0000 0.0000", "-1.5536 2.6908 0.0000", "0.0000 0.0000 4.9789"], "supercell_matrix": [[-4, 0, 0], [1, -2, 2], [2, 5, 0]], "nearest_image_Å": 12.4, "means_over_directions_in_r²SCAN": {"optical_permittivity": 4.24, "static_permittivity": 8.23, "mean_longitudinal_optical_phonon_meV": 113}, "masses_of_one_band_and_valley_in_HSE06": {"electron": {"density_of_states": 0.3, "harmonic_mean": 0.3}, "hole": {"density_of_states": 1.6, "harmonic_mean": 0.64}}}, "notes_on_the_results": {"notes_with_values_in_HSE06_unless_they_name_another_method": ["This Mo_Al(0) lies 0.02 eV above the lowest that was found at that charge, which has a net spin of 1 μB against this one's 3. The level between the two charges' lowest states is at 4.32 eV from the valence band's edge.", "One carrier changes the net spin by only 1 μB, so no single capture joins the two charges' lowest states.", "In DD-r²SCAN and r²SCAN the carrier changes its orbital on the defect between the minima. The curves keep to one orbital, so barriers beyond that change are less sure."]}, "run_times": ["HSE06 relaxation and search for lower electronic states in our DFT code, 3 runs (160 atoms): 31 to 52 s each on one H100.", "HSE06 in our DFT code: both charges' relaxations, the points of both curves, and the searches for lower electronic states (160 atoms): 199 s on one H100.", "HSE06 relaxation of the perfect supercell, and band edges in the primitive cell, in our DFT code (160 atoms): 16 s on one H200.", "HSE06 electron–phonon couplings with the band edges in our DFT code (160 atoms): 124 s on one H100.", "DD-r²SCAN in our DFT code: both charges' relaxations, the points of both curves, and the searches for lower electronic states (160 atoms): 271 s on one H100.", "DD-r²SCAN relaxation of the perfect supercell, and band edges in the primitive cell, in our DFT code (160 atoms): 17 s on one H200.", "HISS in our DFT code: both charges' relaxations, the points of both curves, and the searches for lower electronic states (160 atoms): 260 s on one H100.", "HISS relaxation of the perfect supercell, and band edges in the primitive cell, in our DFT code (160 atoms): 34 s on one H200.", "r²SCAN in our DFT code: both charges' relaxations, the points of both curves, and the searches for lower electronic states (160 atoms): 848 s on 32 vCPUs (AMD EPYC 9755).", "r²SCAN relaxation of the perfect supercell, and band edges in the primitive cell, in our DFT code (160 atoms): 12 s on one H200."]}